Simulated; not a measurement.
{"formula": "YScSb2", "space_group": "R-3m", "property": "relaxed structure and formation energy", "method": {"name": "r²SCAN+rVV10", "program": "dft"}, "notes": ["A learned potential took the relaxation's first steps, and DFT finished it. No distortion of lower symmetry was looked for, except any that an order of spins or orbitals brings, so the crystal may be unstable against one.", "The values with spin–orbit coupling rest on a further run, with no atom moved. All the others leave it out.", "The hull is built from a list of measured and predicted phases of these elements, in the same method. Most of those were relaxed by a learned potential and then loosely by DFT, which in a few left the potential's cell as it was.", "In our tests the cohesive energies of 22 transition metals missed by 0.4 eV per atom on average, and a compound carries its elements' errors in proportion.", "The states at the Fermi level are averaged over about 0.1 eV.", "The formation energy is relative to hcp Y (ferromagnetic in r²SCAN+rVV10, unlike the real metal; the moments lower that metal by about 40 meV per Y atom), hcp Sc (ferromagnetic in r²SCAN+rVV10, unlike the real metal; the moments lower that metal by about 40 meV per Sc atom) and rhombohedral Sb.", "Our list of phases has no other structure of this formula, so none was compared."], "values": {"formation_energy_eV_per_atom": -1.258, "energy_above_hull_meV_per_atom": 9, "cohesive_energy_eV_per_atom": 4.8, "band_gap_eV": 0.0, "states_at_fermi_level_per_eV_per_atom": 0.13, "unenhanced_sommerfeld_coefficient_mJ_per_K2_per_mol_of_atoms": 0.31, "density_g_per_cm3": 5.74, "volume_Å3_per_atom": 27.31, "magnetic_order": "none", "formation_energy_with_spin_orbit_eV_per_atom": -1.26, "band_gap_with_spin_orbit_eV": 0.0, "states_at_fermi_level_with_spin_orbit_per_eV_per_atom": 0.13, "dimensions_of_bonding": 3, "is_polar": false, "nearest_neighbours_Å": {"Sc–Sb": 2.95, "Y–Sb": 3.07}, "neighbours": {"Y": "6 Sb at 3.07 Å [octahedron]", "Sc": "6 Sb at 2.95 Å [octahedron]", "Sb": "3 Sc at 2.95 Å and 3 Y at 3.07 Å"}, "lowest_mixture_of_other_formulas": [{"formula": "ScSb", "space_group": "Fm-3m", "share_of_atoms": 0.5, "formation_energy_eV_per_atom": -1.13, "structure_is_from": "the Materials Project"}, {"formula": "YSb", "space_group": "Fm-3m", "share_of_atoms": 0.5, "formation_energy_eV_per_atom": -1.405, "structure_is_from": "the Materials Project"}], "energy_above_that_mixture_meV_per_atom": 9}, "structure": {"cell": {"a": 4.261, "c": 20.841}, "sites": [["Y", "3a", 0, 0, 0], ["Sc", "3b", 0, 0, 0.5], ["Sb", "6c", 0, 0, 0.245]], "relaxed_in": "r²SCAN+rVV10", "before_relaxation": {"source": "a calculated one from the Alexandria database", "space_group": "R-3m", "cell": {"a": 4.287, "c": 20.868}, "sites": [["Y", "3a", 0, 0, 0], ["Sc", "3b", 0, 0, 0.5], ["Sb", "6c", 0, 0, 0.2448]]}}, "notes_on_the_results": {"notes": ["The relaxed crystal is itself among the listed phases, one from Alexandria.", "No lower state came from starting with parallel spins.", "Its electrons could fill whole bands, but these overlap the next by at least 1.22 eV."], "on_the_method": {"known_error": "On compounds with a large volume per atom in our tests, it missed measured formation enthalpies by 0.06 eV per atom and volumes by 1.7% on average. Its competing phases and elements may have used any of our builds. Put on one zero, their energies agreed within 0.13 meV per atom in nine of ten, but about one magnetic run in fifty ended in another state."}}, "run_times": {"relaxation_and_ground_state": ["The learned potential PET-MAD, first guess at the structure, which DFT may not use (4 atoms): 13 s on 4 vCPUs (AMD EPYC).", "r²SCAN+rVV10 single point, 4 runs (4 atoms): from 5 s (256 k-points, light settings) to 8 s (256 k-points, spin-polarised, light settings) on 4 vCPUs (AMD EPYC), summing to 25 s.", "r²SCAN+rVV10 relaxation (4 atoms, 392 k-points, 4 steps): 10 s on 4 vCPUs (AMD EPYC).", "r²SCAN+rVV10 relaxation (4 atoms, 2,048 k-points, 3 steps): 10 s on 16 vCPUs (AMD EPYC).", "r²SCAN+rVV10 single point with band energies (4 atoms, 500 k-points, bands at 213 k-points): 11 s on 4 vCPUs (AMD EPYC).", "r²SCAN+rVV10 single point with density of states (4 atoms, 1,372 k-points): 15 s on 4 vCPUs (AMD EPYC).", "r²SCAN+rVV10+SOC single point with density of states (4 atoms, 1,372 k-points): 18 s on 16 vCPUs (AMD EPYC).", "Together these used 12 vCPU-minutes."]}}